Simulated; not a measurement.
{"formula": "DyAl2Si2", "space_group": "P-3m1", "property": "Bader charges", "method": {"name": "r²SCAN, with Bader's analysis of the density", "program": "our DFT code", "known_error": "In our tests on ten compounds of lanthanides with 4f in the core, our DFT code's charge on the lanthanide was 0.03 to 0.08 e higher than VASP's, and no other element's differed by more."}, "notes": ["A Bader charge is not an oxidation state: in a salt it's usually smaller, and in an alloy it also counts how the atoms share the space.", "Our own script averages the atoms' charges, and gives any maximum of the density on a bond between two like atoms of a non-metal or metalloid to those atoms.", "Electrons between the atoms, as in an electride, count as an atom's unless the density has a maximum there.", "The remaining notes are on the crystal's structure and ground state.", "Dy is calculated as trivalent, with its 4f electrons held in the core, so their moment and levels are left out. Its PAW file is pslibrary's, regenerated with an added f projector that was set by agreement with VASP."], "values": {"mean_charges_e": {"Dy": 1.52, "Al": 1.82, "Si": -2.58}, "mean_basin_volumes_Å3": {"Dy": 17.5, "Al": 8.2, "Si": 32.8}}, "structure": {"cell": {"a": 4.173, "c": 6.592}, "sites": [["Dy", "1a", 0, 0, 0], ["Al", "2d", "1/3", "2/3", 0.3571], ["Si", "2d", "1/3", "2/3", 0.7396]], "relaxed_in": "r²SCAN", "starting_structure": "a measured one from the Crystallography Open Database"}, "ground_state": {"method": "r²SCAN", "program": "our DFT code", "energy_above_hull_meV_per_atom": 0, "magnetic_order_without_4f_moments": "none"}, "run_times": {"this_property": ["Our DFT code, r²SCAN single point with Bader charges (5 atoms, 1,125 k-points): 12 s on 4 vCPUs (AMD EPYC)."]}}